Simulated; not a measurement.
{"formula": "CaTeF6", "space_group": "C2/m", "property": "refractive index and optical absorption", "method": {"name": "r²SCAN with spin–orbit coupling, by independent particles, with the shift that would give HSE06's gap without the coupling, and without excitons, local fields or phonons", "program": "dft", "known_error": "In our tests it missed 15 measured gaps of compounds of Tl, Pb or Bi by 0.4 eV on average, mostly too low, and eight refractive indices were 4% too high."}, "notes": ["Each transition is smeared by 0.1 eV, which limits how well an onset is placed.", "The onsets rest on HSE06's gap, which is too narrow in such halides, and leave out excitons, which lower a real edge and so take back part of that error. In our tests on five, that gap lay from 1.5 eV under the measured edge of absorption to 0.3 above it.", "The remaining notes are on the crystal's structure and ground state.", "The gap of a halide in r²SCAN is typically 25 to 35% too narrow, by our tests.", "With spin–orbit coupling a gap in r²SCAN is usually too narrow, so it needn't be nearer the real one than the gap without."], "caution": "The crystal's structure or ground state is in some doubt; see the notes after the results.", "structure": {"cell": {"a": 10.388, "b": 6.126, "c": 5.994, "beta": 125.23}, "sites": [["Ca", "2a", 0, 0, 0], ["Te", "2d", 0, 0.5, 0.5], ["F", "4i", 0.2607, 0, 0.3346], ["F", "8j", 0.0369, 0.2603, 0.7763]], "relaxed_in": "r²SCAN", "starting_structure": "a calculated one from the Alexandria database"}, "values": {"refractive_index_at_long_wavelengths": 1.53, "electronic_permittivity": 2.33, "refractive_index_at_589_nm": 1.55, "birefringence_at_long_wavelengths": 0.001, "birefringence_at_589_nm": 0.001, "abbe_number": 29, "onset_of_direct_absorption_at_1_per_μm_eV": 5.41, "onset_above_band_gap_eV": 0.02, "onset_of_direct_absorption_at_10_per_μm_eV": 5.47, "direct_absorption_at_589_nm_per_μm": 0, "efficiency_of_an_ideal_solar_cell_0.5_μm_thick_by_direct_absorption_percent": 0.0}, "ground_state": {"method": "r²SCAN", "program": "dft", "energy_above_hull_meV_per_atom": 104, "magnetic_order": "none"}, "notes_on_the_results": {"notes": ["Every transition is moved up by 0.89 eV, which without the coupling would make the least direct gap 5.76 eV, as in HSE06. The coupling narrows r²SCAN's least direct gap by 0.35 eV, to 4.53 eV, which the shift makes 5.41 eV. It narrows r²SCAN's band gap by 0.35 eV, and the same change turns the 5.75 eV in HSE06 into 5.40 eV.", "Up to 12 eV, the mean ε₂, smoothed by 0.1 eV, has 5 peaks, of which the lowest in energy and the most prominent are 3.1 at 5.8 eV, 4.6 at 6.6 eV, 2.9 at 9.7 eV and 3.5 at 10.6 eV.", "Without the coupling, by the same functional and shift, absorption would reach 1 per μm at 5.76 eV, which is 0.01 eV above its band gap of 5.75 eV; the index at 589 nm would be 1.55; the Abbe number would be 30.3; a film's efficiency would be 0.0%.", "The remaining notes are on the crystal's structure and ground state.", "The crystal's relaxation moved far from the starting structure."]}, "run_times": {"this_property": ["r²SCAN single point (8 atoms, 4×4×4 k-mesh): 7 s on 4 vCPUs (AMD EPYC).", "HSE06 single point with band energies (8 atoms, 36 k-points, bands at 5 k-points): 10 s on 16 vCPUs (AMD EPYC).", "r²SCAN+SOC single point with band energies (8 atoms, 4×4×4 k-mesh, with a search for the band edges over many further k-points): 9 s on 16 vCPUs (AMD EPYC).", "r²SCAN+SOC single point with independent-particle optics (8 atoms, 5×5×5 k-mesh, 15×15×15 k-mesh for the optics, 140 bands): 4.6 min on 16 vCPUs (AMD EPYC).", "r²SCAN single point with independent-particle optics (8 atoms, 5×5×5 k-mesh, 15×15×15 k-mesh for the optics, 70 bands): 37 s on 16 vCPUs (AMD EPYC).", "r²SCAN single point with independent-particle optics (8 atoms, 5×5×5 k-mesh, 70 bands, k·p interpolation between the k-points): 29 s on 4 vCPUs (AMD EPYC).", "Together these used 91 vCPU-minutes."]}}